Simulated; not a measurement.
{"formula": "Ba3ZnSb2O9", "space_group": "P6_3/mmc", "property": "shifts of the vibrations at Γ with pressure", "method": {"name": "harmonic modes at Γ, from force constants by perturbation theory in r²SCAN, in cells with 2% less and more volume, with the shape and atoms relaxed", "program": "The DFT code, with our own scripts for the modes and their slopes", "known_error": "In our tests on 14 insulators without moments, half of 62 measured slopes, all under 10 cm⁻¹ per GPa, were met within 0.4, and nine in ten within 1.1."}, "notes": ["A Grüneisen parameter is −d ln ν/d ln V, and a slope is that times the frequency over the bulk modulus, both at zero pressure and 0 K.", "Under 50 cm⁻¹ neither a Grüneisen parameter nor a slope counts as a value, since a small error in the forces can change them much.", "In our tests, two codes' Grüneisen parameters differed by up to 0.15 for lines above 170 cm⁻¹, and mostly by up to 0.4 for those from 90 to 150, and none under 90 was compared. For a line near 90 cm⁻¹ that pressure softens fast, they were −5.9 and −4.4.", "Polar modes are taken at their transverse frequencies.", "The values leave out spin–orbit coupling.", "The remaining notes are on the crystal's structure and ground state.", "The gap in r²SCAN is typically 20 to 30% too narrow, by our tests."], "values": {"highest_mode_slope_cm-1_per_GPa": 7.9, "highest_mode_gruneisen_parameter": 1.21, "least_gruneisen_parameter_of_modes_from_50_cm-1": 0.42, "modes": [{"frequency_cm-1": 40, "symmetry": "E1g", "allowed_in": "Raman", "gruneisen_parameter": null, "slope_cm-1_per_GPa": null, "kinetic_energy_and_motion": "O 60%, Sb 23%, Ba 18%"}, {"frequency_cm-1": 46, "symmetry": "E2g", "allowed_in": "Raman", "gruneisen_parameter": null, "slope_cm-1_per_GPa": null, "kinetic_energy_and_motion": "Ba 50%, Sb 29%, O 21%"}, {"frequency_cm-1": 53, "symmetry": "E2u", "allowed_in": "neither Raman nor infrared", "gruneisen_parameter": 2.8, "slope_cm-1_per_GPa": 1.3, "kinetic_energy_and_motion": "Ba 48%, Sb 20%, O 18%"}, {"frequency_cm-1": 58, "symmetry": "A2g", "allowed_in": "neither Raman nor infrared", "gruneisen_parameter": 7.5, "slope_cm-1_per_GPa": 3.8, "kinetic_energy_and_motion": "O 100%"}, {"frequency_cm-1": 81, "symmetry": "B1g", "allowed_in": "neither Raman nor infrared", "gruneisen_parameter": 2.5, "slope_cm-1_per_GPa": 1.8, "kinetic_energy_and_motion": "Ba 94%"}, {"frequency_cm-1": 89, "symmetry": "A2u", "allowed_in": "infrared", "gruneisen_parameter": 3.0, "slope_cm-1_per_GPa": 2.3, "kinetic_energy_and_motion": "Ba 91%"}, {"frequency_cm-1": 91, "symmetry": "A1g", "allowed_in": "Raman", "gruneisen_parameter": 2.4, "slope_cm-1_per_GPa": 1.9, "kinetic_energy_and_motion": "Ba 98%"}, {"frequency_cm-1": 95, "symmetry": "B1g", "allowed_in": "neither Raman nor infrared", "gruneisen_parameter": 2.0, "slope_cm-1_per_GPa": 1.7, "kinetic_energy_and_motion": "Ba 96%"}, {"frequency_cm-1": 96, "symmetry": "A2u", "allowed_in": "infrared", "gruneisen_parameter": 3.5, "slope_cm-1_per_GPa": 2.9, "kinetic_energy_and_motion": "Ba 52%, Sb 25%, O 20%"}, {"frequency_cm-1": 97, "symmetry": "B2u", "allowed_in": "neither Raman nor infrared", "gruneisen_parameter": 2.1, "slope_cm-1_per_GPa": 1.8, "kinetic_energy_and_motion": "Ba 96%"}, {"frequency_cm-1": 103, "symmetry": "E1u", "allowed_in": "infrared", "gruneisen_parameter": 2.9, "slope_cm-1_per_GPa": 2.6, "kinetic_energy_and_motion": "Ba 92%"}, {"frequency_cm-1": 104, "symmetry": "E1g", "allowed_in": "Raman", "gruneisen_parameter": 3.2, "slope_cm-1_per_GPa": 2.9, "kinetic_energy_and_motion": "Ba 80%, O 20%"}, {"frequency_cm-1": 108, "symmetry": "E2g", "allowed_in": "Raman", "gruneisen_parameter": 2.6, "slope_cm-1_per_GPa": 2.4, "kinetic_energy_and_motion": "Ba 98%"}, {"frequency_cm-1": 114, "symmetry": "E2u", "allowed_in": "neither Raman nor infrared", "gruneisen_parameter": 3.5, "slope_cm-1_per_GPa": 3.4, "kinetic_energy_and_motion": "Ba 49%, O 30%, Sb 18%"}, {"frequency_cm-1": 117, "symmetry": "E2g", "allowed_in": "Raman", "gruneisen_parameter": 3.0, "slope_cm-1_per_GPa": 3.1, "kinetic_energy_and_motion": "O 45%, Ba 43%"}, {"frequency_cm-1": 120, "symmetry": "E1u", "allowed_in": "infrared", "gruneisen_parameter": 3.2, "slope_cm-1_per_GPa": 3.4, "kinetic_energy_and_motion": "Ba 54%, O 19%, Sb 19%"}, {"frequency_cm-1": 120, "symmetry": "B2g", "allowed_in": "neither Raman nor infrared", "gruneisen_parameter": 1.7, "slope_cm-1_per_GPa": 1.8, "kinetic_energy_and_motion": "O 100%"}, {"frequency_cm-1": 128, "symmetry": "B1u", "allowed_in": "neither Raman nor infrared", "gruneisen_parameter": 2.9, "slope_cm-1_per_GPa": 3.2, "kinetic_energy_and_motion": "O 100%"}, {"frequency_cm-1": 143, "symmetry": "B1g", "allowed_in": "neither Raman nor infrared", "gruneisen_parameter": 1.6, "slope_cm-1_per_GPa": 2.0, "kinetic_energy_and_motion": "Sb 73%, O 20%"}, {"frequency_cm-1": 164, "symmetry": "B2u", "allowed_in": "neither Raman nor infrared", "gruneisen_parameter": 2.0, "slope_cm-1_per_GPa": 2.9, "kinetic_energy_and_motion": "Zn 82%"}, {"frequency_cm-1": 164, "symmetry": "E2g", "allowed_in": "Raman", "gruneisen_parameter": 1.4, "slope_cm-1_per_GPa": 2.0, "kinetic_energy_and_motion": "O 71%, Sb 21%"}, {"frequency_cm-1": 172, "symmetry": "E2u", "allowed_in": "neither Raman nor infrared", "gruneisen_parameter": 2.56, "slope_cm-1_per_GPa": 3.8, "kinetic_energy_and_motion": "Zn 77%, O 20%"}, {"frequency_cm-1": 173, "symmetry": "A1u", "allowed_in": "neither Raman nor infrared", "gruneisen_parameter": 1.5, "slope_cm-1_per_GPa": 2.2, "kinetic_energy_and_motion": "O 100%"}, {"frequency_cm-1": 173, "symmetry": "E1u", "allowed_in": "infrared", "gruneisen_parameter": 2.89, "slope_cm-1_per_GPa": 4.3, "kinetic_energy_and_motion": "Zn 77%, O 15%"}, {"frequency_cm-1": 185, "symmetry": "A2u", "allowed_in": "infrared", "gruneisen_parameter": 2.64, "slope_cm-1_per_GPa": 4.2, "kinetic_energy_and_motion": "Zn 80%"}, {"frequency_cm-1": 190, "symmetry": "E1u", "allowed_in": "infrared", "gruneisen_parameter": 1.4, "slope_cm-1_per_GPa": 2.3, "kinetic_energy_and_motion": "O 90%"}, {"frequency_cm-1": 203, "symmetry": "E1g", "allowed_in": "Raman", "gruneisen_parameter": 0.96, "slope_cm-1_per_GPa": 1.7, "kinetic_energy_and_motion": "Sb 65%, O 33%"}, {"frequency_cm-1": 228, "symmetry": "E2u", "allowed_in": "neither Raman nor infrared", "gruneisen_parameter": 1.32, "slope_cm-1_per_GPa": 2.6, "kinetic_energy_and_motion": "Sb 50%, O 44%"}, {"frequency_cm-1": 230, "symmetry": "A2g", "allowed_in": "neither Raman nor infrared", "gruneisen_parameter": 1.65, "slope_cm-1_per_GPa": 3.3, "kinetic_energy_and_motion": "O 100%"}, {"frequency_cm-1": 237, "symmetry": "B1u", "allowed_in": "neither Raman nor infrared", "gruneisen_parameter": 1.55, "slope_cm-1_per_GPa": 3.2, "kinetic_energy_and_motion": "O 100%"}, {"frequency_cm-1": 268, "symmetry": "E2u", "allowed_in": "neither Raman nor infrared", "gruneisen_parameter": 0.76, "slope_cm-1_per_GPa": 1.8, "kinetic_energy_and_motion": "O 98%"}, {"frequency_cm-1": 278, "symmetry": "E1u", "allowed_in": "infrared", "gruneisen_parameter": 0.72, "slope_cm-1_per_GPa": 1.8, "kinetic_energy_and_motion": "O 92%"}, {"frequency_cm-1": 281, "symmetry": "A1g", "allowed_in": "Raman", "gruneisen_parameter": 0.93, "slope_cm-1_per_GPa": 2.3, "kinetic_energy_and_motion": "Sb 67%, O 32%"}, {"frequency_cm-1": 287, "symmetry": "A2u", "allowed_in": "infrared", "gruneisen_parameter": 0.42, "slope_cm-1_per_GPa": 1.0, "kinetic_energy_and_motion": "O 67%, Sb 31%"}, {"frequency_cm-1": 292, "symmetry": "B2u", "allowed_in": "neither Raman nor infrared", "gruneisen_parameter": 0.91, "slope_cm-1_per_GPa": 2.3, "kinetic_energy_and_motion": "Sb 70%, O 15%"}, {"frequency_cm-1": 307, "symmetry": "E1g", "allowed_in": "Raman", "gruneisen_parameter": 0.85, "slope_cm-1_per_GPa": 2.3, "kinetic_energy_and_motion": "O 99%"}, {"frequency_cm-1": 314, "symmetry": "E2g", "allowed_in": "Raman", "gruneisen_parameter": 0.73, "slope_cm-1_per_GPa": 2.0, "kinetic_energy_and_motion": "O 96%"}, {"frequency_cm-1": 361, "symmetry": "B1g", "allowed_in": "neither Raman nor infrared", "gruneisen_parameter": 0.57, "slope_cm-1_per_GPa": 1.8, "kinetic_energy_and_motion": "O 94%"}, {"frequency_cm-1": 385, "symmetry": "A1g", "allowed_in": "Raman", "gruneisen_parameter": 0.48, "slope_cm-1_per_GPa": 1.6, "kinetic_energy_and_motion": "O 74%, Sb 24%"}, {"frequency_cm-1": 385, "symmetry": "E2g", "allowed_in": "Raman", "gruneisen_parameter": 0.48, "slope_cm-1_per_GPa": 1.6, "kinetic_energy_and_motion": "O 79%, Sb 21%"}, {"frequency_cm-1": 386, "symmetry": "E1u", "allowed_in": "infrared", "gruneisen_parameter": 0.49, "slope_cm-1_per_GPa": 1.6, "kinetic_energy_and_motion": "O 77%, Sb 22%"}, {"frequency_cm-1": 399, "symmetry": "B2u", "allowed_in": "neither Raman nor infrared", "gruneisen_parameter": 0.55, "slope_cm-1_per_GPa": 1.9, "kinetic_energy_and_motion": "O 83%"}, {"frequency_cm-1": 414, "symmetry": "E1g", "allowed_in": "Raman", "gruneisen_parameter": 1.02, "slope_cm-1_per_GPa": 3.7, "kinetic_energy_and_motion": "O 98%; stretches Sb–O"}, {"frequency_cm-1": 417, "symmetry": "E2u", "allowed_in": "neither Raman nor infrared", "gruneisen_parameter": 1.0, "slope_cm-1_per_GPa": 3.6, "kinetic_energy_and_motion": "O 99%; stretches Sb–O"}, {"frequency_cm-1": 487, "symmetry": "E2g", "allowed_in": "Raman", "gruneisen_parameter": 0.53, "slope_cm-1_per_GPa": 2.2, "kinetic_energy_and_motion": "O 97%; stretches Sb–O"}, {"frequency_cm-1": 489, "symmetry": "E1u", "allowed_in": "infrared", "gruneisen_parameter": 0.52, "slope_cm-1_per_GPa": 2.2, "kinetic_energy_and_motion": "O 96%; stretches Sb–O"}, {"frequency_cm-1": 505, "symmetry": "A2u", "allowed_in": "infrared", "gruneisen_parameter": 0.86, "slope_cm-1_per_GPa": 3.8, "kinetic_energy_and_motion": "O 88%; stretches Sb–O"}, {"frequency_cm-1": 582, "symmetry": "B1g", "allowed_in": "neither Raman nor infrared", "gruneisen_parameter": 0.71, "slope_cm-1_per_GPa": 3.6, "kinetic_energy_and_motion": "O 88%; stretches Sb–O"}, {"frequency_cm-1": 608, "symmetry": "E2g", "allowed_in": "Raman", "gruneisen_parameter": 1.67, "slope_cm-1_per_GPa": 8.8, "kinetic_energy_and_motion": "O 90%; stretches Sb–O"}, {"frequency_cm-1": 610, "symmetry": "E1g", "allowed_in": "Raman", "gruneisen_parameter": 1.66, "slope_cm-1_per_GPa": 8.8, "kinetic_energy_and_motion": "O 90%; stretches Sb–O"}, {"frequency_cm-1": 612, "symmetry": "A1g", "allowed_in": "Raman", "gruneisen_parameter": 0.42, "slope_cm-1_per_GPa": 2.2, "kinetic_energy_and_motion": "O 98%; stretches Sb–O"}, {"frequency_cm-1": 612, "symmetry": "B2u", "allowed_in": "neither Raman nor infrared", "gruneisen_parameter": 0.43, "slope_cm-1_per_GPa": 2.3, "kinetic_energy_and_motion": "O 98%; stretches Sb–O"}, {"frequency_cm-1": 651, "symmetry": "E1u", "allowed_in": "infrared", "gruneisen_parameter": 1.55, "slope_cm-1_per_GPa": 8.8, "kinetic_energy_and_motion": "O 91%; stretches Sb–O"}, {"frequency_cm-1": 652, "symmetry": "E2u", "allowed_in": "neither Raman nor infrared", "gruneisen_parameter": 1.54, "slope_cm-1_per_GPa": 8.7, "kinetic_energy_and_motion": "O 92%; stretches Sb–O"}, {"frequency_cm-1": 698, "symmetry": "A2u", "allowed_in": "infrared", "gruneisen_parameter": 1.33, "slope_cm-1_per_GPa": 8.1, "kinetic_energy_and_motion": "O 98%; stretches Sb–O"}, {"frequency_cm-1": 732, "symmetry": "B2u", "allowed_in": "neither Raman nor infrared", "gruneisen_parameter": 1.24, "slope_cm-1_per_GPa": 7.9, "kinetic_energy_and_motion": "O 93%; stretches Sb–O"}, {"frequency_cm-1": 749, "symmetry": "B1g", "allowed_in": "neither Raman nor infrared", "gruneisen_parameter": 1.23, "slope_cm-1_per_GPa": 8.0, "kinetic_energy_and_motion": "O 95%; stretches Sb–O"}, {"frequency_cm-1": 754, "symmetry": "A1g", "allowed_in": "Raman", "gruneisen_parameter": 1.21, "slope_cm-1_per_GPa": 7.9, "kinetic_energy_and_motion": "O 94%; stretches Sb–O"}], "bulk_modulus_GPa": 115, "percent_change_of_axes_for_1_percent_of_volume": {"a": 0.35, "c": 0.31}}, "structure": {"cell": {"a": 5.865, "c": 14.493}, "sites": [["Ba", "2b", 0, 0, 0.25], ["Ba", "4f", "1/3", "2/3", 0.088], ["Zn", "2a", 0, 0, 0], ["Sb", "4f", "1/3", "2/3", 0.6516], ["O", "6h", 0.5185, 0.037, 0.25], ["O", "12k", 0.1693, 0.3386, 0.5841]], "relaxed_in": "r²SCAN", "starting_structure": "a measured one from the Crystallography Open Database"}, "ground_state": {"method": "r²SCAN", "program": "dft", "energy_above_hull_meV_per_atom": 0, "magnetic_order": "none"}, "notes_on_the_results": {"notes": ["A separate calculation of its harmonic spectrum, by frozen waves, found no imaginary mode at its own wavevectors."]}, "run_times": {"this_property": ["r²SCAN relaxation in a fixed cell, 5 runs (30 atoms, 147 k-points): from 13 s (1 step) to 27 s (5 steps) on 16 vCPUs (AMD EPYC), summing to 97 s.", "r²SCAN DFPT Γ-point phonons with their ground state, 3 runs (30 atoms, 32 k-points): 71 to 88 s each on 16 vCPUs (AMD EPYC), summing to 4.1 min.", "Together these used 91 vCPU-minutes."]}}